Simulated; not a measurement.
{"formula": "Pt3V2S8", "space_group": "Pbam", "property": "surface energy and band edges", "of": {"face": "(1 0 0)", "termination": "S, with Pt at 0.66 Å, S at 1.98 Å, S at 2.12 Å, V at 2.34 Å and S at 4.01 Å beneath it as cut"}, "method": {"name": "r²SCAN on a slab, with HSE06 for the band edges that are marked so", "program": "dft", "known_error": "In our tests on ten faces, ionisation energies were on average 0.4 eV off in HSE06 and 0.8 in r²SCAN, and up to 1.1 and 1.7 too low (MgO), and seven faces' affinities 0.3 and 0.4 eV off on average, and up to 0.9 and 1.2; the surface energy is untested."}, "notes": ["The band edges are the crystal's own, and leave out the face's states in the gap.", "The cut isn't flat, but goes round some atoms.", "The cut breaks 4.1 Pt–S (2.44 Å) bonds per nm², for the two new faces together.", "The slab is bare and stoichiometric. A learned potential (PET-OMat) chose its cut and starting positions, from which r²SCAN relaxed it, with its middle held. A reconstruction may have been missed.", "The values leave out spin–orbit coupling."], "caution": "The crystal's structure or ground state is in some doubt; see the notes after the results.", "structure": {"cell": {"a": 10.292, "b": 14.273, "c": 3.407}, "sites": [["Pt", "2a", 0, 0, 0], ["Pt", "4g", 0.1333, 0.2739, 0], ["V", "4h", 0.2033, 0.8736, 0.5], ["S", "4g", 0.0412, 0.8413, 0], ["S", "4g", 0.2252, 0.9925, 0], ["S", "4h", 0.0691, 0.3757, 0.5], ["S", "4h", 0.2383, 0.7112, 0.5]], "relaxed_in": "r²SCAN", "starting_structure": "a guess, made by putting other elements into another crystal's structure, and relaxing or resizing it with learned potentials", "slab": {"atoms": 78, "thickness_A": 30.9, "surface_cell": {"a": 3.41, "b": 14.27, "gamma": 90.0}}}, "values": {"surface_energy_J_per_m2": 0.31, "ionisation_energy_eV": 5.38, "electron_affinity_eV": 5.07, "ionisation_energy_hse06_eV": 5.45, "electron_affinity_hse06_eV": 4.66, "gap_at_face_eV": 0.14, "empty_surface_states_below_conduction_bottom_eV": 0.17, "tensile_surface_stress_averaged_over_directions_N_per_m": 0.0, "outer_atoms_move_out_from_slab_middle_A": {"S": 0.0}}, "ground_state": {"method": "r²SCAN", "program": "dft", "energy_above_hull_meV_per_atom": 50, "magnetic_order": "none"}, "notes_on_the_results": {"notes": ["The remaining notes are on the crystal's structure and ground state.", "In r²SCAN, a gap as narrow as this crystal's is often half the real one, or less."]}, "run_times": {"this_property": ["The learned potential PET-OMat, first guess at the structure, which DFT may not use (26 atoms): 8 s on 4 vCPUs (AMD EPYC).", "The learned potential PET-OMat, screening and relaxations of candidate slabs, 4 runs: from 47 s (at most 128 atoms, 1 face) to 5.2 min (at most 128 atoms, 12 faces) on 16 vCPUs, summing to 11 min.", "r²SCAN relaxation in a fixed cell, 7 runs (cell with vacuum): from 30 s (26 atoms, 21 k-points, 5 steps) to 2.6 min (78 atoms, 33 k-points, 4 steps) on 16 vCPUs (Intel Xeon), summing to 9.8 min.", "r²SCAN single point, 10 runs: from 15 s (26 atoms, 81 k-points) to 2.5 min (52 atoms, 64 k-points, cell with vacuum) on 16 vCPUs, summing to 11 min.", "r²SCAN single point, 2 runs (26 atoms, cell with vacuum): 38 s (10 k-points) and 67 s (27 k-points) on 4 vCPUs (Intel Xeon).", "r²SCAN single point with band energies, 3 runs (bands at 23 k-points, cell with vacuum): from 93 s (52 atoms, 27 k-points) to 5.0 min (78 atoms, 18 k-points) on 16 vCPUs (Intel Xeon), summing to 10 min.", "r²SCAN single point with band energies, 2 runs (26 atoms, bands at 1 k-point): 29 s (32 k-points) and 31 s (40 k-points) on 4 vCPUs (Intel Xeon).", "HSE06 single point with band energies (26 atoms, 32 k-points, bands at 1 k-point): 47 s on 32 vCPUs (Intel Xeon).", "HSE06 single point (26 atoms, 32 k-points): 41 s on 32 vCPUs (AMD EPYC).", "HSE06 single point, 3 runs (cell with vacuum): from 1.8 min (26 atoms, 10 k-points) to 9.1 min (52 atoms, 12 k-points) on 16 vCPUs (Intel Xeon), summing to 14 min.", "Together these used 16 vCPU-hours.", "These runs were for 3 cuts of its faces together."]}}